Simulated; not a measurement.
{"formula": "Zr2ON2", "space_group": "P1", "property": "effective masses", "method": {"name": "r²SCAN without spin–orbit coupling or phonons, as the bare bands' conductivity masses, averaged over each edge's carriers at 300 K", "program": "The DFT code and BoltzTraP2 26.3.1", "known_error": "In our tests against HSE06 with spin–orbit coupling, r²SCAN's mean masses were 8% off for the electrons of 12 semiconductors and 13% off for the holes of nine, which were mostly too light."}, "notes": ["A carrier's mass is the harmonic mean over directions.", "The distance to the next band is the least at one k-point, among the states within 0.1 eV of the edge.", "Coordinates of k are in the reciprocal axes of the conventional cell.", "The remaining notes are on the crystal's structure and ground state.", "The gap in r²SCAN is typically 20 to 30% too narrow, by our tests."], "values": {"electron_mass_mₑ": 0.71, "electron_masses_by_direction_mₑ": {"at 3° from [011]": 0.61, "at 2° from [110]": 0.77, "at 2° from [101]": 0.79}, "electron_density_of_states_mass_mₑ": 0.71, "effective_density_of_conduction_states_at_300_K_per_cm3": 1.5e+19, "conduction_bottom_at": "Γ", "distance_to_the_next_conduction_band_eV": 0.54, "hole_mass_mₑ": 2.0, "hole_masses_by_direction_mₑ": {"at 16° from [1−10]": 1.5, "at 16° from the normal to the ab plane": 1.6, "at 4° from [110]": 4.4}, "hole_density_of_states_mass_mₑ": 3.5, "effective_density_of_valence_states_at_300_K_per_cm3": 1.6e+20, "valence_top_at": "near k = (0.28, 0.35, −0.31)", "distance_to_the_next_valence_band_eV": 0.02}, "structure": {"cell": {"a": 8.777, "b": 8.786, "c": 8.788, "alpha": 109.71, "beta": 109.34, "gamma": 109.31}, "sites": [["Zr", "1a", 0, 0, 0], ["Zr", "1a", 0.004, 0.5099, 0.4992], ["Zr", "1a", 0.0351, 0.2796, 0.8207], ["Zr", "1a", 0.2225, 0.2493, 0.5355], ["Zr", "1a", 0.2473, 0.0359, 0.7747], ["Zr", "1a", 0.2605, 0.5412, 0.2873], ["Zr", "1a", 0.2934, 0.8271, 0.0347], ["Zr", "1a", 0.4725, 0.7924, 0.7537], ["Zr", "1a", 0.5028, 0.5677, 0.0658], ["Zr", "1a", 0.5109, 0.0701, 0.5654], ["Zr", "1a", 0.5504, 0.2949, 0.3203], ["Zr", "1a", 0.7196, 0.7535, 0.5402], ["Zr", "1a", 0.7482, 0.0362, 0.2739], ["Zr", "1a", 0.7692, 0.5461, 0.7876], ["Zr", "1a", 0.8046, 0.3288, 0.043], ["Zr", "1a", 0.9827, 0.7977, 0.2549], ["O", "1a", 0.2481, 0.5767, 0.0516], ["O", "1a", 0.2707, 0.5037, 0.5233], ["O", "1a", 0.2894, 0.0822, 0.0554], ["O", "1a", 0.4822, 0.3186, 0.5484], ["O", "1a", 0.5314, 0.0742, 0.8361], ["O", "1a", 0.7137, 0.5313, 0.0163], ["O", "1a", 0.7709, 0.8107, 0.3301], ["O", "1a", 0.9903, 0.2842, 0.5591], ["N", "1a", 0.0227, 0.2704, 0.0589], ["N", "1a", 0.0301, 0.5844, 0.2988], ["N", "1a", 0.0311, 0.7632, 0.0247], ["N", "1a", 0.2155, 0.769, 0.7521], ["N", "1a", 0.2292, 0.9983, 0.5159], ["N", "1a", 0.3027, 0.3142, 0.8199], ["N", "1a", 0.4821, 0.4921, 0.2687], ["N", "1a", 0.4941, 0.8111, 0.5163], ["N", "1a", 0.5171, 0.032, 0.3188], ["N", "1a", 0.5308, 0.7978, 0.016], ["N", "1a", 0.7239, 0.777, 0.799], ["N", "1a", 0.7433, 0.262, 0.2359], ["N", "1a", 0.7876, 0.2981, 0.7713], ["N", "1a", 0.7993, 0.5456, 0.5578], ["N", "1a", 0.9843, 0.0045, 0.7354], ["N", "1a", 0.9974, 0.0536, 0.2566]], "relaxed_in": "r²SCAN", "starting_structure": "a calculated one from the Materials Project"}, "ground_state": {"method": "r²SCAN", "program": "dft", "energy_above_hull_meV_per_atom": 0, "magnetic_order": "none"}, "run_times": {"this_property": ["r²SCAN single point with band energies, 6 runs (40 atoms, 3×3×3 k-mesh): from 15 s (bands at 1 k-point) to 2.8 min (bands at 320 k-points) on 16 vCPUs (AMD EPYC), summing to 10 min.", "BoltzTraP2, band interpolation and Boltzmann transport (40 atoms, 7 bands, 581 irreducible k-points): 6 s on 4 vCPUs (AMD EPYC).", "Together these used 2.8 vCPU-hours."]}}